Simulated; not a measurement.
{"formula": "Mg(VO)2(PO4)2", "space_group": "C2/m", "property": "band gap and magnetic moments under pressure", "method": {"name": "r²SCAN+U (U = 1 eV on V), from cells of slightly less and more volume with the shape and atoms relaxed, at 0 K", "program": "dft", "known_error": "In our tests of r²SCAN on nine mostly stiff crystals without moments, the gap's dE/d ln V was on average 1.0 eV from the measured one and its dE/dP 7 meV per GPa, though a soft crystal's error per GPa can be many times that, and those tests say nothing of a magnet's slopes."}, "notes": ["The remaining notes are on the crystal's structure and ground state.", "r²SCAN+U can choose the wrong magnetic order, or give one to a crystal that really has none.", "A U can give moments to a compound with one d electron that really has none, as it does the metal SrVO₃, and VO₂, whose ions really pair."], "caution": "Some of these results are doubtful; see the notes after them.", "values": {"gap_slope_with_pressure_meV_per_GPa": -6.9, "gap_slope_with_log_volume_eV": 0.39, "least_direct_gap_slope_with_log_volume_eV": 0.27, "log_moment_slope_with_log_volume": 0.17, "hydrostatic_bulk_modulus_GPa": 55.9}, "structure": {"cell": {"a": 8.989, "b": 8.792, "c": 4.648, "beta": 94.94}, "sites": [["Mg", "2a", 0, 0, 0], ["V", "4i", 0.2472, 0, 0.5855], ["P", "4h", 0, 0.2523, 0.5], ["O", "4i", 0.2053, 0, 0.2416], ["O", "8j", 0.0926, 0.147, 0.7179], ["O", "8j", 0.1038, 0.3459, 0.3293]], "relaxed_in": "r²SCAN+U (U = 1 eV on V)", "starting_structure": "a calculated one from the Materials Project"}, "ground_state": {"method": "r²SCAN+U", "program": "dft", "energy_above_hull_meV_per_atom": 33, "band_gap_eV": 2.04, "magnetic_order": "antiferromagnetic"}, "notes_on_the_results": {"notes": ["With 2% less and more volume (steps of 0.02 in ln V), and the shape and atoms relaxed, in the same magnetic order, the pressure changes by +1.14 and −1.09 GPa, which is a bulk modulus of 55.9 GPa. Each 1% of volume changes a by 0.12%, b by 0.07% and c by 0.80%, and the angles too.", "The r²SCAN+U gap changes by −8 meV when squeezed and by +7 meV when stretched, so dE/d ln V is 0.39 eV and dE/dP is −6.9 meV per GPa.", "The least direct gap changes by −5 meV when squeezed and by +6 meV when stretched, so its dE/d ln V is 0.27 eV and its dE/dP is −4.9 meV per GPa.", "The integral of the spin density's size, which is 0.17 μB per atom, changes by −0.34% when squeezed and by +0.34% when stretched, so d ln m/d ln V is 0.17.", "A slope of under 1 eV in the volume is within the method's error, so even its sign is unsure.", "The remaining notes are on the crystal's structure and ground state.", "The crystal lies 33 meV per atom above another structure of this formula, one built by analogy with a form of NiV₂P₂O₁₀, in space group P2_1/c."]}, "run_times": {"this_property": ["r²SCAN+U relaxation in a fixed cell, 7 runs (30 atoms, 108 k-points, spin-polarised): from 19 s (3 steps) to 1.9 min (6 steps) on 16 vCPUs, summing to 9.4 min.", "r²SCAN+U single point with band energies, 3 runs (30 atoms, 108 k-points, spin-polarised): from 28 s (bands at 60 k-points) to 46 s (bands at 58 k-points) on 16 vCPUs, summing to 1.8 min.", "Together these used 3.0 vCPU-hours."]}}